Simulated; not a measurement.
{"formula": "Li3Ni3Sn2", "space_group": "R3m", "property": "plasma frequency and Fermi velocity", "method": {"name": "r²SCAN", "program": "The DFT code and BoltzTraP2 26.3.1", "known_error": "In our tests on 28 metals, its plasma frequencies missed the measured ones by 13% in the median and were mostly too high, most of all in the magnets Fe and FeSn, at 1.7 and 2.6 times the measured."}, "notes": ["BoltzTraP2 interpolated the bands from 512 irreducible k-points. The sums over the Fermi surface are at 300 K, without spin–orbit coupling. The plasma frequency is Drude's, unscreened. All electrons are taken to have one mean free path λ, which isn't calculated. Correlations that make electrons heavier are left out."], "structure": {"cell": {"a": 4.257, "c": 20.88}, "sites": [["Li", "3a", 0, 0, 0], ["Li", "3a", 0, 0, 0.1265], ["Li", "3a", 0, 0, 0.5008], ["Ni", "3a", 0, 0, 0.3743], ["Ni", "3a", 0, 0, 0.6242], ["Ni", "3a", 0, 0, 0.8777], ["Sn", "3a", 0, 0, 0.2532], ["Sn", "3a", 0, 0, 0.748]], "relaxed_in": "r²SCAN", "starting_structure": "a calculated one from the Alexandria database"}, "values": {"plasma_frequency_eV": 4.56, "rms_fermi_velocity_1e5_m_per_s": 5.02, "resistivity_times_mean_free_path_1e-16_ohm_m2": 13.9, "lowest_plasma_frequency_eV": 3.33, "highest_plasma_frequency_eV": 5.07, "resistivity_times_mean_free_path_along_best_axis_1e-16_ohm_m2": 11.4, "resistivity_times_mean_free_path_along_worst_axis_1e-16_ohm_m2": 23.9}, "ground_state": {"method": "r²SCAN", "program": "dft", "energy_above_hull_meV_per_atom": 15, "magnetic_order": "none"}, "notes_on_the_results": {"notes": ["The plasma frequency is 5.07 eV in the ab plane and 3.33 along c, with a root mean square of 4.56. On their own k-mesh, these sums have 0.43 states per eV and atom at the Fermi level.", "The resistivity times λ is 11.4 × 10⁻¹⁶ Ω m² in the ab plane and 23.9 along c, with a harmonic mean of 13.9."]}, "run_times": {"this_property": ["r²SCAN single point with band energies (8 atoms, 500 k-points, bands at 98 k-points): 28 s on 4 vCPUs (Intel Xeon).", "r²SCAN single point with band energies, 4 runs (8 atoms, 500 k-points): from 10 s (bands at 213 k-points) to 35 s (bands at 320 k-points) on 16 vCPUs (Intel Xeon), summing to 79 s.", "BoltzTraP2, band interpolation and Boltzmann transport, 3 runs (8 atoms, 5 bands): from 7 s (213 irreducible k-points) to 8 s (98 irreducible k-points) on 4 vCPUs (AMD EPYC), summing to 22 s.", "Together these used 24 vCPU-minutes."]}}